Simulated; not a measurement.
{"formula": "Ba4Mn3AmO12", "space_group": "R-3m", "property": "Bader charges", "method": {"name": "r²SCAN+U (U = 1.7 eV on Mn), with Bader's analysis of the density", "program": "our DFT code", "known_error": "In our tests on over 100 crystals, our DFT code's and VASP's mean charges of an element differed by 0.01 e in the median, and by about 0.3 e at most, in perchlorates, where our DFT code's match a calculation with all the electrons."}, "notes": ["A Bader charge is not an oxidation state: in a salt it's usually smaller, and in an alloy it also counts how the atoms share the space.", "Our own script averages the atoms' charges, and gives any maximum of the density on a bond between two like atoms of a non-metal or metalloid to those atoms.", "The values leave out spin–orbit coupling.", "The remaining notes are on the crystal's structure and ground state.", "Nearly all the compounds of Am from which the hull is built are copies of like elements' compounds, so a missing competing phase is likelier than usual.", "A partly filled 5f shell has several states in r²SCAN, and a calculation can end in one that is up to 0.1 eV per atom above the lowest, with another gap and another ranking of the magnetic orders. In our tests against measurement, r²SCAN bound trivalent americium too weakly, by about 0.8 eV for each Am atom, and tetravalent by 0.4. So it can make americium divalent where it really isn't.", "The ground state's moments on americium are the spins alone, without the orbital moments that spin–orbit coupling brings. In trivalent americium, the usual kind, the orbital moment cancels the spin, so americium may really have no moment.", "r²SCAN puts the filled 5f levels of americium too high and the empty ones too low, so the real gap may be much wider than r²SCAN's, as it was by 1.5 to 2 eV in our tests of three dioxides.", "With spin–orbit coupling a gap in r²SCAN+U is usually too narrow, so it needn't be nearer the real one than the gap without.", "r²SCAN+U can choose the wrong magnetic order, or give one to a crystal that really has none."], "caution": "The crystal's structure or ground state is in some doubt; see the notes after the results.", "values": {"mean_charges_e": {"Ba": 1.61, "Mn": 1.95, "Am": 2.32, "O": -1.22}, "mean_basin_volumes_Å3": {"Ba": 22.5, "Mn": 6.6, "Am": 14.7, "O": 12.8}}, "structure": {"cell": {"a": 5.805, "c": 28.605}, "sites": [["Ba", "6c", 0, 0, 0.2174], ["Ba", "6c", 0, 0, 0.3691], ["Mn", "3a", 0, 0, 0], ["Mn", "6c", 0, 0, 0.0873], ["Am", "3b", 0, 0, 0.5], ["O", "18h", 0.1462, 0.8538, 0.9578], ["O", "18h", 0.157, 0.843, 0.1225]], "relaxed_in": "r²SCAN+U (U = 1.7 eV on Mn)", "starting_structure": "a guess, made by putting other elements into another crystal's structure, with its cell estimated from like compounds, by learned potentials and a fit to DFT's volumes"}, "ground_state": {"method": "r²SCAN+U", "program": "our DFT code", "energy_above_hull_meV_per_atom": 0, "magnetic_order": "antiferromagnetic"}, "notes_on_the_results": {"notes": ["The remaining notes are on the crystal's structure and ground state.", "In its magnetic order, a distortion strains the crystal by up to 0.3% and shifts atoms by up to 0.08 Å, which is averaged out in the structure that is given.", "The ground state's band edges weren't searched for again with spin–orbit coupling, so its gap with that may be too wide."]}, "run_times": {"this_property": ["Our DFT code, r²SCAN+U single point with Bader charges (40 atoms, 80 k-points, spin-polarised): 2.4 min on 16 vCPUs (Intel Xeon)."]}}